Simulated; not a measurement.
{"title": "Diffusion of Sn through TiAl₃, by Al vacancies", "series": ["Guests in TiAl₃, on the Al site", "Sn in intermetallic compounds, on a host atom's site"], "method": "Plane-wave PAW DFT in our DFT code, in a neutral periodic cell of the ideal crystal, of fixed size, at 0 K, with no zero-point energy or spin–orbit coupling. The learned potential PET-MAD-S 1.6 proposed starting structures, and gives none of the values. r²SCAN relaxed them with quicker settings: a 2×2×2 k-mesh, a smearing of 0.2 eV, coarser grids, larger cores for a host's late metals, and plane waves that fade out around 390 eV. r²SCAN's energies are single points at those structures, on a 6×6×5 mesh (interpolated from a coarser one) with that cutoff at 390 eV and a search for lower electronic and magnetic states, and are extrapolated from a smearing of 0.1 eV to none. PBEsol, RPBE and optB86b-vdW gave single points on the coarse mesh, with spin only where r²SCAN has moments and with those structures stretched to each one's own lattice, and take r²SCAN's correction for the mesh.", "search": "The potential found 17 forms and tried 60 paths between them. r²SCAN then made 15 relaxations, screened the saddles that could matter by single points, and made 9 climbing-image elastic bands, from bent starts. No saddle's vibrations were calculated. The search allows one vacancy, within 5.2 Å of the guest, and at most one host atom on a wrong site, so it leaves out clusters of vacancies. This is diffusion through the perfect lattice, while in a real film grain boundaries are often much faster.", "definitions": "The migration barrier is the highest saddle of the lowest path found on which the guest can travel without end, over the defect's lowest form. The pair has to travel as a whole, so the vacancy must also get round the guest, or leave it and come back. A binding energy is positive where the two attract. The activation energies are the highest saddle over the lone guest on its site, with and without the cost of making the vacancy, and hold at low temperature while few guests are paired. But where a vacancy costs less than the binding energy, most guests on these sites are paired in equilibrium, so the one with equilibrium vacancies counts from the pair, and equals the migration barrier. Clusters aren't allowed for. A guest that prefers another sort of site has to pay that difference too. A removed host atom goes to a reservoir at either of two limits. Each is where the host meets that pure element (hexagonal close-packed Ti; face-centred cubic Al) or, if that comes first, where the other element's vacancies cost nothing. Each method has its own limits, which are named as in r²SCAN. These are outer bounds, which ignore antisites, the host's other compounds and any that the guest would form. A relaxation volume is by how much the defect would swell the crystal at a fixed shape (which the bulk modulus also assumes), and directions are on the conventional cell's three axes.", "known_errors": "Against measurements, the main method's activation energies with equilibrium vacancies, taken at a pure element's chemical potential or midway between the two and not at these records' narrower limits, were 51% off on average (2.25 eV, and at worst 101% too high, for Mo in MoSi₂) for 10 cases in TiC, ZrC, NbC, NiAl, MoSi₂, TiSi₂, CoSi₂ and TiN, and 9 were too high. That misses our mark for the values. The other functionals erred alike. The cell's size and the search's limits explain a part. The rest, which wasn't tested, is probably that real samples are off stoichiometry, and diffuse by clusters of defects or along boundaries. So diffusion in a real film may be many decades faster. The barrier wasn't checked apart from the other terms. In tests, a final mesh 1.6 times as dense moved 9 barriers by 0.01 eV on average (0.4% of their size, and 0.03 eV at most), and 21 vacancies' formation energies by 0.03 eV on average (1.4% of their size, and 0.13 eV at most). Cells of twice the size moved 14 barriers by 0.09 eV on average (3.0% of their size, and 0.39 eV at most), and 12 vacancies' formation energies by 0.07 eV on average (2.3% of their size, and 0.29 eV at most). VASP in our DFT code's place moved 7 barriers by 0.01 eV on average (0.3% of their size, and 0.02 eV at most), and 4 vacancies' formation energies by 0.01 eV on average (0.3% of their size, and 0.02 eV at most). The search can miss a lower path or form. Of 53 routes that a test searched again, twice as hard and with other potentials, 4 ended with a saddle or a resting form over 0.1 eV lower, and 2 with one that much higher, by up to 23% of the barrier. Binding energies are less sure in proportion. The denser mesh moved 7 of them by 0.03 eV on average (9% of their size, and 0.06 eV at most), and the larger cells moved 10 by 0.04 eV (10%, and 0.14 eV at most).", "doubts": ["Some of these results are doubtful; see the notes after them."], "host": {"name": "TiAl₃", "structure": "TiAl₃ type", "space_group": "I4/mmm (139)", "r²SCAN lattice constants, Å": [3.825, 3.825, 8.56], "r²SCAN bulk modulus, GPa": 115, "supercell": "108 sites, at least 11.48 Å from their images", "formation energy, eV per atom": {"r²SCAN": -0.43, "PBEsol": -0.4, "RPBE": -0.39, "optB86b-vdW": -0.4}, "r²SCAN mean Bader charges, e": {"Ti": 0.9, "Al": -0.3}, "r²SCAN chemical potentials, in eV from the pure elements'": {"Ti-rich": {"Ti": 0.0, "Al": -0.58}, "Al-rich": {"Ti": -1.74, "Al": 0.0}}}, "values": {"migration barrier, eV": {"r²SCAN": 1.04, "PBEsol": 0.82, "RPBE": 0.87, "optB86b-vdW": 0.79}, "vacancy's formation energy, eV": {"against pure Al": {"r²SCAN": 2.54, "PBEsol": 2.55, "RPBE": 2.28, "optB86b-vdW": 2.44}, "Ti-rich": {"r²SCAN": 1.97, "PBEsol": 2.02, "RPBE": 1.76, "optB86b-vdW": 1.9}, "Al-rich": {"r²SCAN": 2.54, "PBEsol": 2.55, "RPBE": 2.28, "optB86b-vdW": 2.44}}, "activation energy with equilibrium vacancies, eV": {"Ti-rich": {"r²SCAN": 2.71, "PBEsol": 2.57, "RPBE": 2.36, "optB86b-vdW": 2.43}, "Al-rich": {"r²SCAN": 3.29, "PBEsol": 3.11, "RPBE": 2.88, "optB86b-vdW": 2.96}}, "binding energy of the lowest pair, eV": {"r²SCAN": 0.3, "PBEsol": 0.27, "RPBE": 0.27, "optB86b-vdW": 0.26}, "activation energy at a fixed concentration of vacancies, eV": {"r²SCAN": 0.74, "PBEsol": 0.56, "RPBE": 0.6, "optB86b-vdW": 0.53}, "the path's highest hop that moves the guest": {"in which": "the guest moves 2.38 Å", "its top over the lowest pair, eV": {"r²SCAN": 0.84, "PBEsol": 0.67, "RPBE": 0.66, "optB86b-vdW": 0.63}}, "directions": "That barrier is for travel within the (0 0 1) plane or any equivalent. A vacancy that goes further than 5.2 Å from the guest wasn't tried, and might open more directions at that barrier.", "migration barrier in all three dimensions (an upper bound), eV": {"r²SCAN": 1.64, "PBEsol": 1.48, "RPBE": 1.42, "optB86b-vdW": 1.4}, "agreement": "r²SCAN, PBEsol, RPBE and optB86b-vdW put the migration barrier from 0.79 to 1.04 eV, a spread of 24% of r²SCAN's value."}, "rates": {"about": "Each is log₁₀ of a rate in s⁻¹, as ν exp(−E/kT) with that functional's energy. ν is 4.6 THz, the frequency in a sine-shaped well of the limiting hop's r²SCAN height, length and mass. That leaves out the entropy and the number of equivalent hops, which can add two or more decades, and an error of 0.1 eV is 0.75 decades at 400 °C.", "one pair's passages over the highest saddle": {"100 °C": {"r²SCAN": -1.4, "PBEsol": 1.5, "RPBE": 1.0, "optB86b-vdW": 2.0}, "400 °C": {"r²SCAN": 4.9, "PBEsol": 6.5, "RPBE": 6.2, "optB86b-vdW": 6.8}, "800 °C": {"r²SCAN": 7.8, "PBEsol": 8.8, "RPBE": 8.6, "optB86b-vdW": 9.0}}}, "the lowest form, in r²SCAN": {"form": "The guest is on a site of Al, 0.09 Å from its centre. Empty site: Al (2.8 Å from the guest).", "guest's nearest atoms' distances, Å": {"Al": [2.75, 2.75, 2.81, 2.81, 2.94, 3.0, 3.0], "Ti": [2.86, 2.86, 2.9, 2.96]}, "guest's Bader charge, e": -1.49, "guest's Bader volume, Å³": 28.0, "guest's moment, μB": 0.0, "relaxation volume, Å³": 4.2, "atoms around the guest (x y z from it, Å)": "Al 1.98 1.91 -0.06; Al -1.98 1.92 -0.06; Al -1.96 -2.02 -0.07; Al 1.96 -2.02 -0.07; Ti -1.95 -0.09 2.08; Ti 1.95 -0.09 2.08; Ti 0.00 1.86 -2.22; Al 0.00 -1.98 2.17; Ti 0.00 -1.96 -2.21; Al -1.94 -0.05 -2.28; Al 1.95 -0.05 -2.28"}, "the highest saddle, in r²SCAN": {"on a hop in which": "an atom of Al moves 2.6 Å", "that atom's nearest atoms' distances, Å": {"Ti": [2.61, 2.66], "Al": [2.62, 2.7, 2.81, 2.95, 3.09], "Sn": [2.92]}, "guest's nearest atoms' distances, Å": {"Al": [2.77, 2.77, 2.85, 2.91, 2.92, 3.0, 3.0, 3.01], "Ti": [2.84, 2.88, 2.93, 2.93]}, "guest's Bader charge, e": -1.4, "guest's Bader volume, Å³": 26.5, "guest's moment, μB": 0.0, "relaxation volume, Å³": 4.9, "atoms around the guest (x y z from it, Å)": "Al 1.89 -2.02 0.01; Al -1.95 1.97 0.00; Ti 1.83 -0.08 2.18; Al -2.02 -2.01 0.00; Ti -0.10 1.83 -2.23; Al 1.87 -0.06 -2.24; Al 1.05 2.73 0.00; Ti -0.08 -1.98 -2.15; Ti -1.99 -0.05 2.15; Al -0.07 1.90 2.31; Al -2.03 -0.07 -2.21; Al -0.08 -2.02 2.23"}, "path": {"about": "Energies here are r²SCAN's with the quicker settings, over form A, which is the lowest with the final ones. These hops can be repeated without end, and each round advances the guest by 1.91 Å along [0 1 0] on average.", "forms": {"A": {"energy, eV": 0.0, "form": "The guest is on a site of Al, 0.09 Å from its centre. Empty site: Al (2.8 Å from the guest)."}, "B": {"energy, eV": 0.28, "form": "The guest is on a site of Al, 0.16 Å from its centre. Empty site: Al (2.5 Å from the guest)."}, "C": {"energy, eV": 0.61, "form": "The guest is on a site of Al, 0.02 Å from its centre. Empty site: Al (3.8 Å from the guest)."}}, "hops": [{"from": "B", "to": "C", "in which": "an atom of Al moves 2.6 Å", "top, eV": 1.07}, {"from": "C", "to": "B", "in which": "an atom of Al moves 2.6 Å", "top, eV": 1.07}, {"from": "B", "to": "B", "in which": "the guest moves 2.38 Å", "top, eV": 0.86}]}, "notes_on_the_results": {"doubts": ["A host atom's hop limits the path, and atoms can take wrong sites well under its top. Cycles with two host atoms on wrong sites weren't tried, so the barrier is an upper bound."]}, "run_times": ["r²SCAN relaxation of the perfect supercell, in our DFT code (108 atoms): 36 s on 16 vCPUs (AMD EPYC).", "r²SCAN single points at the full cutoff, on the fine mesh with a search for lower electronic states, and on the coarse mesh, in our DFT code, 8 runs (107 to 108 atoms): 503 to 811 s each on 16 vCPUs (AMD EPYC).", "single points in PBEsol, RPBE, optB86b-vdW, in our DFT code, 4 runs (107 to 108 atoms): 55 to 1,221 s each on 8 vCPUs (AMD EPYC, Intel Xeon).", "relaxations of a reference crystal or molecule in each functional, in our DFT code, 8 runs (2 to 4 atoms): 5 to 49 s each on 8 vCPUs (AMD EPYC).", "a search for forms and paths with the learned potential PET-MAD-S 1.6, which only proposes structures (107 atoms): 747 s on 8 vCPUs (AMD EPYC).", "a stretch of the search for the lowest path, which is many r²SCAN relaxations and elastic bands, in our DFT code (107 atoms): 1,926 s on 16 vCPUs (AMD EPYC).", "a search for single sites' forms with the learned potential PET-MAD-S 1.6, which only proposes structures, 2 runs (107 to 108 atoms): 215 to 367 s each on 4 vCPUs (AMD EPYC, Intel Xeon).", "r²SCAN relaxations of one site, in our DFT code, 2 runs (107 to 108 atoms): 94 to 139 s each on 8 vCPUs (AMD EPYC)."]}